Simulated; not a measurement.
{"formula": "VOBr2", "space_group": "Immm", "property": "orbital make-up of the electronic states", "method": {"name": "r²SCAN+U+rVV10 (U = 1 eV on V), with Löwdin's projections of the states", "program": "our DFT code", "known_error": "In our tests on eleven compounds of Cr to Ni, VASP's U, which acts on other orbitals than our DFT code's, gave the d states 1 to 9 points more of the valence edge, in one made the lowest empty state another band's, and moved the d states' centre up by up to 0.4 eV and the anion's p down by up to 0.6 in the five where those were compared, while another choice of orbitals often changes a share by 10 to 60% of itself."}, "notes": ["Our DFT code projects the states on free atoms' orbitals, made orthogonal by Löwdin's method, and our own script averages over energy, so counts and shares are approximate.", "A shell's centre is the mean energy of the middle 80% of its filled states, over all its element's atoms, and its marks are the means around their 10% and 90% points. Its count includes its share of the bonds, so a formally empty shell has one too.", "What a shell has below the lowest energy that is counted, as in the 2s bands of N, O and F, is left out, so its count can be short.", "Energies are from the valence-band top, and states are counted down to −12 eV. A shell may have gaps between its marks, so its centre is a mean and needn't be a level. Weight in a distant band can pull a mark far out, and the centre too.", "The U lowers the filled states of the shell that it acts on and raises the empty ones, so these figures depend on its size.", "The shares of the highest filled and the lowest empty state are means over any states that are degenerate with them. Those within 0.3 eV can differ, since a flatter band nearby can outweigh that state.", "The rest of the states lies in shells that aren't named, such as most elements' outer s, or in no orbital, as between the atoms. Most metals' empty p shells aren't projected on, so their neighbours' counts and shares take in part of that weight.", "These states are calculated without spin–orbit coupling, which would split Br 4p.", "The remaining notes are on the crystal's structure and ground state.", "A real form can lie above another if it is made at high pressure or temperature. DFT can also misrank two forms, as r²SCAN puts rutile above anatase, and hcp Co above bcc.", "In our tests on five chlorides and bromides, the gap in r²SCAN with a U was up to 1.5 eV too narrow.", "r²SCAN+U+rVV10 can choose the wrong magnetic order, or give one to a crystal that really has none.", "A U can give moments to a compound with one d electron that really has none, as it does the metal SrVO₃, and VO₂, whose ions really pair."], "caution": "The crystal's structure or ground state is in some doubt; see the notes after the results.", "values": {"filled_shells": {"V 3d": {"electrons_per_atom": 3.2, "centre_eV": -2.62, "lower_mark_eV": -4.9, "upper_mark_eV": -0.6}, "O 2p": {"electrons_per_atom": 4.8, "centre_eV": -3.55, "lower_mark_eV": -5.6, "upper_mark_eV": -1.2}, "Br 4p": {"electrons_per_atom": 5.3, "centre_eV": -2.13, "lower_mark_eV": -4.0, "upper_mark_eV": -0.6}}, "shares_within_0.3_eV_of_the_valence_band_top_percent": {"Br 4p": 75, "V 3d": 14, "O 2p": 11, "the rest": 1}, "shares_within_0.3_eV_of_the_conduction_band_bottom_percent": {"V 3d": 88, "Br 4p": 9, "O 2p": 3}, "shares_of_the_highest_filled_state_percent": {"Br 4p": 90, "O 2p": 9, "the rest": 1}, "shares_of_the_lowest_empty_state_percent": {"V 3d": 100}, "other_spins_edge_below_the_valence_band_top_eV": 0.09, "other_spins_edge_above_the_conduction_band_bottom_eV": 1.17, "top_and_bottom_have_opposite_spins": false}, "structure": {"cell": {"a": 3.587, "b": 3.651, "c": 12.743}, "sites": [["V", "2a", 0, 0, 0], ["O", "2b", 0, 0.5, 0.5], ["Br", "4j", 0.5, 0, 0.3606]], "relaxed_in": "r²SCAN+U+rVV10 (U = 1 eV on V)", "starting_structure": "a calculated one from the Materials Project"}, "ground_state": {"method": "r²SCAN+U+rVV10", "program": "our DFT code", "energy_above_hull_meV_per_atom": 26, "magnetic_order": "ferromagnetic", "kind_of_order_is_decided_in_this_method": false}, "notes_on_the_results": {"notes": ["The remaining notes are on the crystal's structure and ground state.", "The crystal lies 26 meV per atom above another structure of this formula, one built by analogy with a form of NbOBr₂, in space group Imm2.", "The magnetic order is undecided, since the lowest states are too close to rank with confidence.", "The electrons with a U may settle in several states, and this is the lowest that a search found in this cell."]}, "run_times": {"this_property": ["Our DFT code, r²SCAN+U+rVV10 single point with density of states (4 atoms, 9×9×9 k-mesh, 16×16×16 k-mesh for the density of states, spin-polarised): 25 s on 16 vCPUs (AMD EPYC)."]}}